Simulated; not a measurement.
{"formula": "K2Mg(CO3)2", "space_group": "R-3m", "property": "formation and cohesive energy", "units": {"formation energy": "eV per atom", "cohesive energy": "eV per atom"}, "notes": ["These energies are for 0 K, without zero-point motion, and without spin–orbit coupling unless their method names it.", "The starting structure is a calculated one from the Materials Project, with 11 atoms in the primitive cell.", "A method without structure_from relaxed the crystal itself. Its time sums all of its runs on this crystal, with any search of magnetic orders. A method with structure_from starts from that ground state, whose runs its time leaves out, and so does one with relaxed_again_from, which then relaxes the crystal by its own method. Runs on elements and free atoms, which many crystals share, are mostly left out too. Machines differ, so like runs' times can differ severalfold. K-points are counted before symmetry."], "calculated": {"the local density approximation": [{"method": "LDA", "program": "our DFT code", "notes": ["Its PAW files were made for PBE, and in tests two programs' LDA formation energies typically differed by 0.01 eV per atom, and by 0.02 in oxides."], "values": {"formation energy": -2.203}, "vCPU_hours": 0.031, "longest_run": "Our DFT code, LDA relaxation (11 atoms, 108 k-points, 7 steps): 7 s on 4 vCPUs (AMD EPYC)"}], "GGAs": [{"method": "BLYP", "program": "our DFT code", "values": {"formation energy": -1.941}, "vCPU_hours": 0.04, "longest_run": "Our DFT code, BLYP single point with band energies (11 atoms, 108 k-points, bands at 60 k-points): 9 s on 4 vCPUs (AMD EPYC)"}, {"method": "PBE", "program": "our DFT code", "values": {"formation energy": -1.894}, "vCPU_hours": 0.039, "longest_run": "Our DFT code, PBE relaxation (11 atoms, 108 k-points, 8 steps): 13 s on 4 vCPUs (AMD EPYC)"}, {"method": "PBEsol", "program": "our DFT code", "values": {"formation energy": -1.97}, "vCPU_hours": 0.033, "longest_run": "Our DFT code, PBEsol single point (11 atoms, 108 k-points, spin-polarised): 7 s on 4 vCPUs (AMD EPYC)"}, {"method": "revPBE", "program": "our DFT code", "values": {"formation energy": -1.77}, "vCPU_hours": 0.043, "longest_run": "Our DFT code, revPBE relaxation (11 atoms, 108 k-points, 8 steps): 9 s on 4 vCPUs (AMD EPYC)"}, {"method": "RPBE", "program": "our DFT code", "values": {"formation energy": -1.764}, "vCPU_hours": 0.042, "longest_run": "Our DFT code, RPBE single point with band energies (11 atoms, 108 k-points, bands at 60 k-points): 10 s on 4 vCPUs (AMD EPYC)"}], "GGAs with dispersion forces": [{"method": "BEEF-vdW", "program": "VASP 6.6.1", "values": {"formation energy": -1.928}}, {"method": "optB86b-vdW", "program": "VASP 6.6.1", "values": {"formation energy": -2.049}}, {"method": "optB88-vdW", "program": "VASP 6.6.1", "values": {"formation energy": -2.1}}, {"method": "PBE+D3", "program": "our DFT code", "values": {"formation energy": -1.969}, "vCPU_hours": 0.037, "longest_run": "Our DFT code, PBE+D3 relaxation (11 atoms, 108 k-points, 7 steps): 8 s on 4 vCPUs (AMD EPYC)"}, {"method": "rev-vdW-DF2", "program": "VASP 6.6.1", "values": {"formation energy": -2.029}}, {"method": "revPBE+D3", "program": "our DFT code", "values": {"formation energy": -1.909}, "vCPU_hours": 0.038, "longest_run": "Our DFT code, revPBE+D3 relaxation (11 atoms, 108 k-points, 7 steps): 8 s on 4 vCPUs (AMD EPYC)"}, {"method": "rVV10", "program": "VASP 6.6.1", "values": {"formation energy": -2.041}}, {"method": "vdW-DF-cx", "program": "VASP 6.6.1", "values": {"formation energy": -2.002}}, {"method": "vdW-DF2", "program": "VASP 6.6.1", "values": {"formation energy": -2.089}}, {"method": "vdW-DF3-opt2", "program": "VASP 6.6.1", "values": {"formation energy": -2.059}}], "meta-GGAs": [{"method": "LAK", "program": "VASP 6.6.1", "values": {"formation energy": -2.095}}, {"method": "MS2", "program": "VASP 6.6.1", "values": {"formation energy": -1.928}}, {"method": "revTPSS", "program": "VASP 6.6.1", "notes": ["In our tests this functional took one or more elements, which it isn't run on, to energies that seem too low by over 0.1 eV per atom. A compound could do the same."], "values": {"formation energy": -1.892}}, {"method": "r²SCAN", "program": "our DFT code", "values": {"formation energy": -2.061, "cohesive energy": 5.3}, "vCPU_hours": 0.042, "longest_run": "Our DFT code, r²SCAN single point with band energies (11 atoms, 108 k-points, bands at 65 k-points): 9 s on 4 vCPUs (AMD EPYC)"}, {"method": "r²SCAN", "program": "VASP 6.6.1", "values": {"formation energy": -2.064, "cohesive energy": 5.29}}, {"method": "r²SCAN+D3", "program": "our DFT code", "values": {"formation energy": -2.099}, "vCPU_hours": 0.043, "longest_run": "Our DFT code, r²SCAN+D3 relaxation (11 atoms, 108 k-points, 6 steps): 9 s on 4 vCPUs (AMD EPYC)"}, {"method": "r²SCAN+D4", "program": "our DFT code", "values": {"formation energy": -2.087}, "vCPU_hours": 0.041, "longest_run": "Our DFT code, r²SCAN+D4 single point with band energies (11 atoms, 108 k-points, bands at 65 k-points): 12 s on 4 vCPUs (AMD EPYC)"}, {"method": "r²SCAN+rVV10", "program": "our DFT code", "values": {"formation energy": -2.11, "cohesive energy": 5.4}, "vCPU_hours": 0.049, "longest_run": "Our DFT code, r²SCAN+rVV10 relaxation (11 atoms, 108 k-points, 7 steps): 14 s on 4 vCPUs (AMD EPYC)"}, {"method": "SCAN", "program": "VASP 6.6.1", "values": {"formation energy": -2.101}}], "hybrid functionals": [{"method": "B3LYP", "program": "our DFT code", "values": {"formation energy": -2.038}, "vCPU_hours": 0.19, "longest_run": "Our DFT code, B3LYP relaxation (11 atoms, 25 k-points, 7 steps): 17 s on 16 vCPUs (Intel Xeon)"}, {"method": "HSE06", "program": "our DFT code", "values": {"formation energy": -1.959}, "vCPU_hours": 0.22, "longest_run": "Our DFT code, HSE06 relaxation (11 atoms, 25 k-points, 7 steps): 28 s on 16 vCPUs (AMD EPYC)"}, {"method": "HSE06+D3", "program": "our DFT code", "values": {"formation energy": -2.048}, "vCPU_hours": 0.21, "longest_run": "Our DFT code, HSE06+D3 relaxation (11 atoms, 25 k-points, 6 steps): 23 s on 16 vCPUs (AMD EPYC)"}, {"method": "HSEsol", "program": "our DFT code", "values": {"formation energy": -2.03}, "vCPU_hours": 0.42, "longest_run": "Our DFT code, HSEsol relaxation (11 atoms, 25 k-points, 5 steps): 71 s on 16 vCPUs (Intel Xeon)"}, {"method": "PBE0", "program": "our DFT code", "values": {"formation energy": -1.968}, "vCPU_hours": 0.17, "longest_run": "Our DFT code, PBE0 relaxation (11 atoms, 25 k-points, 7 steps): 19 s on 16 vCPUs (Intel Xeon)"}, {"method": "r²SCAN0", "program": "our DFT code", "values": {"formation energy": -2.083}, "vCPU_hours": 0.2, "longest_run": "Our DFT code, r²SCAN0 relaxation (11 atoms, 25 k-points, 6 steps): 24 s on 16 vCPUs (AMD EPYC)"}, {"method": "r²SCANh", "program": "our DFT code", "values": {"formation energy": -2.07}, "vCPU_hours": 0.15, "longest_run": "Our DFT code, r²SCANh relaxation (11 atoms, 25 k-points, 5 steps): 16 s on 16 vCPUs (Intel Xeon)"}]}, "without_a_value": [{"methods": ["AM05 in VASP"], "why": "It ran, and gave no value of this that we count. Its report says: Elemental C couldn't be calculated in AM05, so there is no formation energy."}, {"methods": ["OFR2 in VASP"], "why": "Our set-up doesn't run it."}]}